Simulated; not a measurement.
{"formula": "Ba3Tb2P4S16", "space_group": "Pbcn", "property": "relaxed structure and ground state", "method": {"name": "PBEsol", "program": "our DFT code", "in_general": "The crystal is relaxed with density functional theory in our DFT code, a plane-wave PAW code, using PBEsol, a GGA functional, with spin. DFT starts from a learned potential's guess (PET-MAD or PET-OMat) where that lies near the starting structure, and from the starting structure too where the guess goes far. A few collinear magnetic orders are tried wherever a moment survives, and the relaxation keeps the starting symmetry unless such an order lowers it. All this is at 0 K, for perfectly ordered crystals, without zero-point energy, spin–orbit coupling, a Hubbard U or long-range dispersion forces.", "caveats": ["Holding 4f in the core can leave false steps in formation energy against La and Lu, which keep it in the valence. We haven't measured them in PBEsol. A frozen 4f shell overstates the lanthanides' contraction. In our r²SCAN tests against measured cells, insulators' volumes were typically 2% too large with Pr or Nd and 1 to 2% too small with Dy to Tm, against 0.5% too large with Y, La or Lu.", "Our PAW files hold the 4f electrons of Tb in the core, as those of a trivalent ion, so its 4f moments and levels are left out unless a method treats that shell by name."]}, "notes": ["Tb is calculated as trivalent, with its 4f electrons held in the core, so their moment and levels are left out. Its PAW file is pslibrary's, regenerated by Quantum ESPRESSO 7.5's atomic code with an added f projector that was set by agreement with VASP.", "Holding 4f in the core can leave false steps in formation energy against La and Lu, which keep it in the valence. We haven't measured them in PBEsol. A frozen 4f shell overstates the lanthanides' contraction. In our r²SCAN tests against measured cells, insulators' volumes were typically 2% too large with Pr or Nd and 1 to 2% too small with Dy to Tm, against 0.5% too large with Y, La or Lu."], "values": {"volume_Å3_per_atom": 24.19, "density_g_per_cm3": 3.75, "formation_energy_eV_per_atom": -1.225, "band_gap_eV": 2.25, "least_direct_gap_eV": 2.25, "magnetic_order_without_4f_moments": "none"}, "structure": {"cell": {"a": 18.92, "b": 10.203, "c": 12.531}, "sites": [["Ba", "4c", 0, 0.1178, 0.25], ["Ba", "8d", 0.2278, 0.2127, 0.6099], ["Tb", "8d", 0.0739, 0.3722, 0.8873], ["P", "8d", 0.1034, 0.4956, 0.1395], ["P", "8d", 0.1311, 0.0598, 0.9521], ["S", "8d", 0.0155, 0.3866, 0.0992], ["S", "8d", 0.0305, 0.1184, 0.9142], ["S", "8d", 0.0688, 0.3169, 0.6686], ["S", "8d", 0.1468, 0.067, 0.1154], ["S", "8d", 0.1504, 0.1211, 0.3936], ["S", "8d", 0.1535, 0.433, 0.2714], ["S", "8d", 0.1702, 0.4938, 0.5128], ["S", "8d", 0.1937, 0.2073, 0.8874]], "relaxed_in": "PBEsol", "starting_structure": "a measured one from the Crystallography Open Database", "before_relaxation": {"space_group": "Pbcn", "cell": {"a": 19.113, "b": 10.261, "c": 12.616}, "sites": [["Ba", "4c", 0, 0.1196, 0.25], ["Ba", "8d", 0.2278, 0.2111, 0.6112], ["Tb", "8d", 0.0736, 0.3715, 0.887], ["P", "8d", 0.1027, 0.4954, 0.1397], ["P", "8d", 0.1312, 0.0609, 0.9514], ["S", "8d", 0.0163, 0.3868, 0.1001], ["S", "8d", 0.0316, 0.1175, 0.9142], ["S", "8d", 0.0695, 0.3189, 0.6675], ["S", "8d", 0.1469, 0.0689, 0.1127], ["S", "8d", 0.1503, 0.1181, 0.3945], ["S", "8d", 0.1528, 0.4327, 0.2698], ["S", "8d", 0.1684, 0.4938, 0.5139], ["S", "8d", 0.1929, 0.2058, 0.8854]]}}, "measured": ["The calculation began from the structure of COD 4000674 (Klawitter et al., Chemistry of Materials, 2005, doi:10.1021/cm051860n)."], "notes_on_the_results": {"notes": ["Relaxed Ba₃Tb₂P₄S₁₆: space group Pbcn, 100 atoms in the primitive cell, 24.19 Å³ per atom, 3.75 g/cm³", "Neighbours: Ba1 has 8 S at 3.22 to 3.37 Å [distorted BaS₈ cube]. Ba2 has 9 S at 3.19 to 3.54 Å. Tb has 8 S at 2.74 to 2.99 Å. P1 and P2 have 4 S at 2.01 to 2.08 Å. S1 and S3 have 1 P at 2.05 to 2.06 Å, 2 Tb at 2.80 to 2.99 Å and 1 Ba at 3.27 to 3.34 Å. S2 and S6 have 1 P at 2.01 to 2.05 Å, 1 Tb at 2.74 to 2.89 Å and 1 Ba at 3.22 to 3.37 Å. S4 has 1 P at 2.07 Å and 3 Ba (1 at 3.24, 1 at 3.27 and 1 at 3.29 Å). S5 has 1 P at 2.02 Å and 2 Ba at 3.22 and 3.37 Å. S7 and S8 have 1 P at 2.03 to 2.08 Å, 1 Tb at 2.77 to 2.82 Å and 2 Ba at 3.19 to 3.54 Å. The shortest Ba–P distance is 3.81 Å.", "Formation energy: −1.225 eV per atom, from bcc Ba (space group Im-3m), hcp Tb (space group P6_3/mmc), black P (space group Cmce; measured enthalpies usually start from red P or else from white P, which lies higher) and orthorhombic S₈ (space group Fddd).", "Magnetism: no moments survive from a start with parallel spins. Tb's 4f moment is left out, since its 4f electrons are held in the core.", "Band gap (PBEsol): 2.25 eV, direct, at a point near k = (0, 0, 0.17). The conduction bands are as low at a point near k = (0.08, 0.17, 0.19), to within 0.01 eV. Here k is in the reciprocal axes of the conventional cell."]}, "run_times": {"this_calculation": ["The learned potential PET-OMat, first guess at the structure, which DFT may not use (100 atoms): 12 s on 4 vCPUs (Intel Xeon).", "Our DFT code, PBEsol single point, 2 runs (100 atoms): 55 s (4 k-points, spin-polarised) and 61 s (16 k-points) on 16 vCPUs (AMD EPYC).", "Our DFT code, PBEsol relaxation (100 atoms, 4 k-points, 8 steps): 2.8 min on 16 vCPUs (AMD EPYC).", "Our DFT code, PBEsol single point with band energies, 2 runs (100 atoms, 4 k-points): 2.5 min (bands at 20 k-points) and 4.6 min (bands at 45 k-points) on 16 vCPUs (AMD EPYC).", "Together these used 3.2 vCPU-hours."]}}